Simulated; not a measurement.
{"title": "NH₃ breaking the last Si–O back bond of (*O)SiF₃, on α-cristobalite SiO₂(101) with 4.9 single silanols per nm² (after 2 HF)", "sort": "cleavage of the last back bond", "process": "chemical etching, by neutral molecules or atoms in a vacuum, with no ions, light or solvent", "equation": "(*O)SiF₃ + NH₃(g) → *OH + SiF₃(NH₂)(g)", "notation": "A star marks an atom that is bound to the rest of the solid, a dot a dangling bond, and (g) one molecule or atom in the gas.", "surface": "α-cristobalite SiO₂(101) with 4.9 single silanols per nm². On the reacting Si atom, F took the place of OH. The surface had already been through (*O)₃SiF + HF(g) → (*O)₂SiF₂ + *OH. Then came (*O)₂SiF₂ + HF(g) → (*O)SiF₃ + *OH. Each earlier step gave the lowest such product that a search found, whatever its barrier.", "molecules": ["NH₃, ammonia"], "series": [{"series": "A molecule breaks one of a surface atom's bonds (the proton's relay: none; the surface: α-cristobalite SiO₂(101) with 4.9 single silanols per nm²; the site: 1; the bond: to *O (a back bond); the atom's end groups: F₃; the atom's bonds to the solid: 1; the earlier steps: 2 × HF)", "what_changes": "the etchant", "here": "NH₃"}, {"series": "A molecule breaks one of a surface atom's bonds (the etchant: NH₃; the proton's relay: none; the atom's end groups: F₃; the atom's bonds to the solid: 1; the earlier steps: 2 × HF; the kind of bond: one to the solid)", "what_changes": "the surface and its site", "here": "α-cristobalite SiO₂(101) with 4.9 single silanols per nm²; site 1; (*O)SiF₃; bond to *O (a back bond)"}, {"series": "A molecule breaks one of a surface atom's bonds (the etchant: NH₃; the proton's relay: none; the surface: α-cristobalite SiO₂(101) with 4.9 single silanols per nm²; the site: 1; the atom's end groups at first: F; the kind of bond: one to the solid; the earlier steps' gas: HF)", "what_changes": "the number of earlier steps on that atom", "here": "2, (*O)SiF₃, bond to *O (a back bond)"}], "method": {"slab": "The slab was cut from the bulk crystal, with two sheets of tetrahedra. Its lowest layers are held at the bulk's places, and their cut bonds are capped with H. Its top was annealed with the learned potential PET-MAD-S 1.6, and r²SCAN+rVV10 then chose among several forms. For this record DFT relaxed all but the 40 held atoms of the slab's 115 (Si₃₂H₁₇O₆₃F₃), in a periodic cell of 12.86 by 12.86 Å at 99° (1.63 nm²) that is 25 Å high. The cell's sides and the held atoms' places were set beforehand, with our DFT code, another plane-wave PAW code.", "dft": "Plane-wave PAW DFT in VASP 6.6.1, with a cutoff of 500 eV, the Γ point alone, Gaussian smearing of 0.01 eV and a dipole correction. Each gas is one molecule in a box, at the same cutoff. The PAW datasets are VASP's F_GW_new, H_GW, N_GW_new, O_GW_new and Si, whose projectors are applied in real space on slabs. Structures were converged on r²SCAN+rVV10's own forces, to 0.03 eV/Å unless a doubt says otherwise, by our optimiser, in which a learned potential only chooses the next point. Each energy is then a single point from a fresh start, with its total moment held at a whole number. Where a closed shell on a slab had orbitals that polarise easily, or a narrow gap, a start with opposed moments was tried too, and a triplet if that won, if the gap was narrow or, in r²SCAN+rVV10, if one atom had filled and empty levels close together. A molecule with a small gap was tried at other total moments. Other methods began from r²SCAN+rVV10's moments, and on a slab kept an open shell's total. The lowest state is given, and that search can miss a lower one. The values in HSE06-D3(BJ), rev-vdW-DF2 and RPBE are such single points on r²SCAN+rVV10's structures, and not those methods' own minima or saddles. RPBE has no dispersion term, so can put a state that dispersion binds, as it does a large adsorbed molecule, far too high. Short launches in RPBE start each run, seed its spins, and print the charges of r²SCAN+rVV10's orbitals, which they then hold still. Their energies and forces, of which VASP can warn, aren't used. HSE06's exact exchange is on VASP's coarser grid (PRECFOCK = Fast), which by an estimate puts about 1% of such cases off by 0.02 to 0.05 eV, or over 10% of a small value.", "search": "Paths were searched with the potential PET-MAD (PET-MAD-S 1.6, learned from r²SCAN without spin), with D3(BJ) added. From 1 choice of reacting atoms it relaxed 179 poses with the bonds half made, tried to climb from 26 of them to saddles, and drove the bonds from 16 other starts, and found 38 paths, repeats included. 5 of the lowest paths were then tried in DFT. The record gives one that runs downhill from the gas if there is one, and otherwise the lowest, preferring those without side reactions. Each saddle has a negative curvature in DFT, and was followed down on both sides. A lower path, or another reaction altogether, may exist. Any barrier between the gas and the path's start wasn't searched for in DFT. Beside those counts, a second search from 36 new starts, with another learned potential, offered DFT two further paths. The lowest product was also sought by a second search, from new starts.", "clusters": "A value “on a cluster” is the slab's in HSE06-D3(BJ), plus the named method's less HSE06-D3(BJ)'s on H6F3NOSi2, which is cut from each structure around the reacting atoms, with H on its 3 cut bonds. A gas is its own cluster. Those runs are PySCF's, all-electron and scalar-relativistic (X2C), with density fitting and no counterpoise correction. The functionals are in x2c-TZVPPall with added diffuse functions, and the VV10 and rVV10 terms are evaluated on densities that were converged without them. CCSD(T) is on restricted Hartree–Fock orbitals in x2c-TZVPPall, with a frozen core, and without the empty natural orbitals that MP2 and HSE06 hardly fill. MP2 adds those orbitals and the step to x2c-QZVPPall with diffuse functions, without extrapolating. Whatever the cluster leaves out, such as most of a molecule's binding by dispersion, stays the hybrid's. As a test of the cut, the change from r²SCAN+rVV10 to HSE06-D3(BJ) in the barrier differs by 0.03 eV between cluster and slab, or 2% of that value. In six steps of deposition, ωB97M-V's values on a cluster lay a mean 0.07 eV (6%) from its values on the whole slab in our DFT code, mostly binding more, and 0.19 eV (25%) for one adsorption.", "zero_point_terms": "They are harmonic, from the vibrations of 10 atoms at and around the reacting bonds, with all the others held. DFT's are from central differences of 0.03 Å, which soften the turning of an X–H, so that a free H₂'s or HF's reads up to about 200i cm⁻¹. "}, "known_errors": ["Where 17 saddles from the same search were set against experiments, mostly for small molecules on silicon and metals, r²SCAN+rVV10's energy from the gas was off by 0.38 eV on average (70% of their mean size), and too low in 16. Against seven measured activation energies of eliminations from silanes, halodisilanes and germanes in the gas, r²SCAN+rVV10 with zero-point terms was off by 0.18 eV on average (8%), and missed our mark on the changes between like reactions (0.28 eV off, or about 100% of their mean size). On those molecules ωB97M-V (7%) and CCSD(T) (5%) met our marks. The highest step of one atom's removal didn't predict the measured activation energies of eight whole etches of Si and SiO₂, and missed our mark. Three of those, all by halogens or their atoms, had a stage for which no path to a stable product was found, and the other five were off by 0.8 eV on average (about 80%). These checks, and any counts of repeated searches, are from calculations in our DFT code, another code. The quickest 26 of 28 steps that were searched afresh in both codes had the same sort of outcome, though in one a search found only a part of the path. Their r²SCAN+rVV10 barriers and other energies differed by a mean 0.018 eV (under 2%), and by at most 0.05 eV but for two reaction energies (0.13 and 0.28 eV), whose searches probably found different products. The other 2 weren't compared.", "In a random 44 steps with a whole barrier, a harder search from another seed moved that by a mean 0.04 eV (3%), and lowered no highest saddle by over 0.05 eV, but in two it found only a barrier 0.3 or 0.5 eV (5 or 48%) higher. Of eight with a partial or stray path, it lowered one by 1.05 eV (75% of those barriers' mean). Of 11 with no barrier, it gave a saddle in one. ", "Energies are electronic ones, extrapolated to no smearing, with no zero-point, thermal or entropy terms and no spin–orbit coupling. They hold for this slab and coverage, and the slab's size wasn't varied for this case.", "A surface that earlier steps prepared may not be in its lowest form. "], "doubts": ["Some of these results are doubtful; see the notes after them."], "reacting_bonds": {"mechanism_searched": "The reacting Si atom gains NH₂, and the O atom from which it parts gains H.", "site_and_mechanism": "directly", "bonds_to_form": ["Si81–N116", "O85–H117"], "bonds_to_break": ["N116–H117", "Si81–O85"]}, "outcome": "One saddle was found on the path. The step's largest rise is from the adsorbed complex to the products apart.", "values": [{"quantity": "barrier", "definition": "The energy of the saddle less that of the adsorbed complex. The path itself starts 0.63 eV above the latter, and no barrier between those two was calculated.", "eV": {"r²SCAN+rVV10": 1.59, "CCSD(T) on a cluster": 1.63, "HSE06-D3(BJ)": 1.56, "rev-vdW-DF2": 1.43, "RPBE": 1.29, "ωB97M-V on a cluster": 1.61}, "agreement": "The slab's 3 methods with dispersion span 0.16 eV, or 10% of r²SCAN+rVV10's value.", "zero_point_term_to_add_eV": {"r²SCAN+rVV10": -0.07}}, {"quantity": "saddle's energy from the gas", "definition": "The energy of the saddle less that of the reactants apart. It's negative where the saddle lies below the gas's level.", "eV": {"r²SCAN+rVV10": 0.62, "CCSD(T) on a cluster": 0.85, "HSE06-D3(BJ)": 0.7, "rev-vdW-DF2": 0.52, "RPBE": 0.99, "ωB97M-V on a cluster": 0.74}, "agreement": "The slab's 3 methods with dispersion agree on the sign, and span 0.18 eV, or 29% of r²SCAN+rVV10's value. RPBE, without dispersion, has the same sign as r²SCAN+rVV10.", "zero_point_term_to_add_eV": {"r²SCAN+rVV10": 0.09}}, {"quantity": "reverse barrier", "definition": "The energy of the saddle less that of the path's end.", "eV": {"r²SCAN+rVV10": 0.72, "CCSD(T) on a cluster": 0.81, "HSE06-D3(BJ)": 0.76, "rev-vdW-DF2": 0.62, "RPBE": 0.79, "ωB97M-V on a cluster": 0.77}, "agreement": "The slab's 3 methods with dispersion span 0.14 eV, or 19% of r²SCAN+rVV10's value.", "zero_point_term_to_add_eV": {"r²SCAN+rVV10": 0.03}}, {"quantity": "largest rise", "definition": "Each method's own largest rise from one state to a later one, between the reactants and the products, among the states that it calculated. In r²SCAN+rVV10 it's from the adsorbed complex to the products apart.", "eV": {"r²SCAN+rVV10": 1.63, "CCSD(T) on a cluster": 1.63, "HSE06-D3(BJ)": 1.56, "rev-vdW-DF2": 1.48, "RPBE": 1.29, "ωB97M-V on a cluster": 1.61}, "agreement": "The slab's 3 methods with dispersion span 0.15 eV, or 9% of r²SCAN+rVV10's value.", "zero_point_term_to_add_eV": {"r²SCAN+rVV10": -0.15}}, {"quantity": "adsorption energy", "definition": "The energy of the adsorbed complex less that of the reactants apart. It's negative where the gas binds, before it reacts. Only places near the reacting sites were searched.", "eV": {"r²SCAN+rVV10": -0.97, "CCSD(T) on a cluster": -0.78, "HSE06-D3(BJ)": -0.86, "rev-vdW-DF2": -0.91, "RPBE": -0.3, "ωB97M-V on a cluster": -0.88}, "agreement": "The slab's 3 methods with dispersion agree on the sign, and span 0.11 eV, or 11% of r²SCAN+rVV10's value. RPBE, without dispersion, has the same sign as r²SCAN+rVV10.", "zero_point_term_to_add_eV": {"r²SCAN+rVV10": 0.16}}, {"quantity": "reaction energy", "definition": "The energy of the products apart less that of the reactants apart. It's negative where the step releases energy. The surface after was relaxed from this path's end, and may not be in its lowest form.", "eV": {"r²SCAN+rVV10": 0.66, "CCSD(T) on a cluster": 0.73, "HSE06-D3(BJ)": 0.66, "rev-vdW-DF2": 0.57, "RPBE": 0.26, "ωB97M-V on a cluster": 0.67}, "agreement": "The slab's 3 methods with dispersion agree on the sign, and span 0.09 eV, or 14% of r²SCAN+rVV10's value. RPBE, without dispersion, has the same sign as r²SCAN+rVV10.", "zero_point_term_to_add_eV": {"r²SCAN+rVV10": 0.02}}, {"quantity": "reaction energy to the lowest product found", "definition": "The same equation's energy, to the lowest product of a separate search over sites and conformers, which a learned potential proposed and DFT relaxed. No path to that product was calculated. This case's series take this value. Its route or site: directly. In it O85 is bonded to H117 and Si61; H117 is bonded to O85.", "eV": {"r²SCAN+rVV10": 0.58, "HSE06-D3(BJ)": 0.57, "rev-vdW-DF2": 0.5, "RPBE": 0.21}, "agreement": "The slab's 3 methods with dispersion agree on the sign, and span 0.08 eV, or 14% of r²SCAN+rVV10's value. RPBE, without dispersion, has the same sign as r²SCAN+rVV10."}, {"quantity": "reaction energy before anything leaves", "definition": "The energy of the path's end less that of the reactants apart.", "eV": {"r²SCAN+rVV10": -0.1, "CCSD(T) on a cluster": 0.04, "HSE06-D3(BJ)": -0.06, "rev-vdW-DF2": -0.1, "RPBE": 0.2, "ωB97M-V on a cluster": -0.03}, "agreement": "The slab's 3 methods with dispersion agree on the sign, and span 0.04 eV. RPBE, without dispersion, has the opposite sign to r²SCAN+rVV10. CCSD(T) on a cluster has the opposite sign to r²SCAN+rVV10.", "zero_point_term_to_add_eV": {"r²SCAN+rVV10": 0.06}}, {"quantity": "desorption energy of what leaves", "definition": "The energy of the products apart less that of the path's end. It includes the surface's relaxation afterwards, and no barrier to it was searched for.", "eV": {"r²SCAN+rVV10": 0.76, "CCSD(T) on a cluster": 0.69, "HSE06-D3(BJ)": 0.72, "rev-vdW-DF2": 0.67, "RPBE": 0.06, "ωB97M-V on a cluster": 0.7}, "agreement": "The slab's 3 methods with dispersion agree on the sign, and span 0.09 eV, or 12% of r²SCAN+rVV10's value. RPBE, without dispersion, has the same sign as r²SCAN+rVV10.", "zero_point_term_to_add_eV": {"r²SCAN+rVV10": -0.04}}], "rate_constants": {"about": "log₁₀ of rates in s⁻¹ over one saddle at one site, by harmonic transition-state theory. Each takes its method's energies, and r²SCAN+rVV10's quantum vibrations of the atoms that the zero-point terms cover, with those under 50 cm⁻¹ raised to that. The spread is that of the methods with dispersion. It isn't the whole error, since tunnelling, other paths, anharmonic motion and the other atoms' entropy are left out. None is given where a barrier is too low for the theory, or from a molecule that the method binds by under 3kT. They haven't been checked against measurements, and aren't rates of growth or etching.", "tables": [{"of": "From the gas over the saddle. It's for a free site and an ideal gas at 1 Torr, and holds while adsorbed molecules mostly desorb again. None is given where they would mostly fill the site.", "rates": [{"celsius": 25, "log10_per_second": {"r²SCAN+rVV10": null, "CCSD(T) on a cluster": -13.9, "HSE06-D3(BJ)": null, "rev-vdW-DF2": null, "RPBE": -16.3, "ωB97M-V on a cluster": null}}, {"celsius": 250, "log10_per_second": {"r²SCAN+rVV10": -5.1, "CCSD(T) on a cluster": -7.3, "HSE06-D3(BJ)": -5.8, "rev-vdW-DF2": -4.1, "RPBE": -8.7, "ωB97M-V on a cluster": -6.2}, "spread_in_decades": 3.2}, {"celsius": 600, "log10_per_second": {"r²SCAN+rVV10": -2.4, "CCSD(T) on a cluster": -3.7, "HSE06-D3(BJ)": -2.8, "rev-vdW-DF2": -1.8, "RPBE": -4.5, "ωB97M-V on a cluster": -3.1}, "spread_in_decades": 1.9}]}, {"of": "From the adsorbed complex over the saddle. The molecule can desorb instead, so this doesn't rank gases by how readily they react.", "rates": [{"celsius": 25, "log10_per_second": {"r²SCAN+rVV10": -12.8, "CCSD(T) on a cluster": -13.4, "HSE06-D3(BJ)": -12.3, "rev-vdW-DF2": -10.0, "RPBE": -7.7, "ωB97M-V on a cluster": -13.2}, "spread_in_decades": 3.4}, {"celsius": 250, "log10_per_second": {"r²SCAN+rVV10": -1.6, "CCSD(T) on a cluster": -1.9, "HSE06-D3(BJ)": -1.3, "rev-vdW-DF2": 0.0, "RPBE": 1.3, "ωB97M-V on a cluster": -1.8}, "spread_in_decades": 1.9}, {"celsius": 600, "log10_per_second": {"r²SCAN+rVV10": 4.4, "CCSD(T) on a cluster": 4.2, "HSE06-D3(BJ)": 4.6, "rev-vdW-DF2": 5.3, "RPBE": null, "ωB97M-V on a cluster": 4.3}, "spread_in_decades": 1.1}]}, {"of": "Backwards from the path's end over the saddle. The molecule can desorb instead, so this doesn't rank gases by how readily they react.", "rates": [{"celsius": 25, "log10_per_second": {"r²SCAN+rVV10": -0.7, "CCSD(T) on a cluster": -2.1, "HSE06-D3(BJ)": -1.4, "rev-vdW-DF2": 1.0, "RPBE": null, "ωB97M-V on a cluster": -1.6}, "spread_in_decades": 3.1}, {"celsius": 250, "log10_per_second": {"r²SCAN+rVV10": 4.7, "CCSD(T) on a cluster": 3.9, "HSE06-D3(BJ)": 4.3, "rev-vdW-DF2": 5.6, "RPBE": null, "ωB97M-V on a cluster": 4.2}, "spread_in_decades": 1.7}, {"celsius": 600, "log10_per_second": {"r²SCAN+rVV10": 7.5, "CCSD(T) on a cluster": 7.0, "HSE06-D3(BJ)": 7.2, "rev-vdW-DF2": 8.0, "RPBE": null, "ωB97M-V on a cluster": 7.2}, "spread_in_decades": 1.0}]}]}, "states": {"about": "All of these are r²SCAN+rVV10's, unless a key names another method. An atom's number is its place in the cell, and a bonded neighbour is any atom within about 1.3 times the sum of the covalent radii, which at a saddle can be a mere contact. Energies count from the surface before the step, with any arriving gas far away. An imaginary wavenumber is from DFT's curvature along a direction that the optimiser's model gave, so its size is roughly a lower limit. Stiff vibrations are the harmonic ones above 1300 cm⁻¹, of the atoms around the reacting bonds alone. A slab's gap and edges are those of the whole thin slab at its k-points, surface states and underside included, so they aren't the material's own. Where a molecule has no bound empty level, its LUMO is a state of its box. The dipole is the whole cell's, and is positive where its positive end is on top. Bader's charges are from VASP's smooth valence density, in basins that critic2 found, and in tests lay up to 0.23 e from those of our DFT code (about 6% of Si's, and 10% of H's). ", "in_order": [{"state": "the surface before the step", "is": "a minimum", "lengths_Å": {"Si81–O85": 1.59}, "bonded_neighbours_Å": {"Si81": "F111 1.57, F114 1.57, F112 1.57, O85 1.59", "O85": "Si81 1.59, Si61 1.62"}, "bader_charges_e": {"Si81": 3.28, "O85": -1.62}, "gap_eV": {"r²SCAN+rVV10": 6.63, "HSE06-D3(BJ)": 7.73}, "band_edges_from_the_vacuum_eV": {"r²SCAN+rVV10": {"highest_filled": -8.26, "lowest_empty": -1.62}, "HSE06-D3(BJ)": {"highest_filled": -9.2, "lowest_empty": -1.47}}, "dipole_e_Å": -0.17, "angles_deg": {"Si81–O85–Si61": 147}}, {"state": "the arriving gas", "is": "a molecule of NH₃", "lengths_Å": {"N116–H117": 1.01}, "stiff_vibrations_per_cm": [1663, 1665, 3449, 3570, 3574], "bonded_neighbours_Å": {"N116": "H118 1.01, H117 1.01, H119 1.01", "H117": "N116 1.01"}, "bader_charges_e": {"N116": -1.23, "H117": 0.41}, "homo_lumo_gap_eV": {"r²SCAN+rVV10": 6.21, "HSE06-D3(BJ)": 6.75}}, {"state": "the adsorbed complex", "is": "a minimum off the path, the lowest that was found with the gas whole, which may lie at another site", "energy_eV": -0.97, "lengths_Å": {"N116–H117": 1.02, "N116–Si81": 1.96, "H119–Si81": 2.5}, "stiff_vibrations_per_cm": [1371, 1628, 1647, 3355, 3463, 3529], "bonded_neighbours_Å": {"Si81": "F114 1.60, F112 1.60, F111 1.67, O85 1.66, N116 1.96", "N116": "H119 1.02, H118 1.02, H117 1.02, Si81 1.96", "H117": "N116 1.02", "H119": "N116 1.02"}, "bader_charges_e": {"Si81": 3.27, "N116": -1.4, "H117": 0.51, "H119": 0.48, "sum over the atoms from the gas": 0.08}, "gap_eV": {"r²SCAN+rVV10": 6.65, "HSE06-D3(BJ)": 7.72}, "dipole_e_Å": -0.09}, {"state": "the path's start", "is": "a minimum", "energy_eV": -0.35, "lengths_Å": {"Si81–N116": 1.89, "O85–H117": 2.37, "N116–H117": 1.03, "Si81–O85": 1.76}}, {"state": "the saddle", "is": "a saddle", "energy_eV": 0.62, "lengths_Å": {"Si81–N116": 1.77, "O85–H117": 1.66, "N116–H117": 1.07, "Si81–O85": 2.77}, "angles_deg": {"H117–N116–Si81": 100, "O85–Si81–N116": 64, "N116–H117–O85": 136, "Si81–O85–H117": 53}, "stiff_vibrations_per_cm": [1347, 1553, 1613, 2729, 3308, 3372], "bonded_neighbours_Å": {"Si81": "F114 1.56, F111 1.56, F112 1.57, N116 1.77", "O85": "Si61 1.58", "N116": "H118 1.03, H119 1.03, H117 1.07, Si81 1.77", "H117": "N116 1.07"}, "bader_charges_e": {"Si81": 3.24, "O85": -1.53, "N116": -1.63, "H117": 0.6}, "gap_eV": {"r²SCAN+rVV10": 5.78, "HSE06-D3(BJ)": 6.7}, "dipole_e_Å": 0.29}, {"state": "the path's end", "is": "a minimum", "energy_eV": -0.1, "lengths_Å": {"Si81–N116": 1.68, "O85–H117": 0.97, "N116–H117": 2.08, "Si81–O85": 4.05}, "stiff_vibrations_per_cm": [1560, 3434, 3540, 3561], "bonded_neighbours_Å": {"Si81": "F111 1.57, F114 1.58, F112 1.58, N116 1.68", "O85": "H117 0.97, Si61 1.63", "N116": "H118 1.01, H119 1.02, Si81 1.68", "H117": "O85 0.97"}, "bader_charges_e": {"Si81": 3.23, "O85": -1.49, "N116": -1.69, "H117": 0.69}, "gap_eV": {"r²SCAN+rVV10": 6.45, "HSE06-D3(BJ)": 7.41}, "dipole_e_Å": -0.1}, {"state": "the surface after the step", "is": "a minimum", "lengths_Å": {"O85–H117": 0.96}, "stiff_vibrations_per_cm": [3826], "bonded_neighbours_Å": {"O85": "H117 0.96, Si61 1.65", "H117": "O85 0.96"}, "bader_charges_e": {"O85": -1.46, "H117": 0.68}, "gap_eV": {"r²SCAN+rVV10": 6.45, "HSE06-D3(BJ)": 7.45}, "band_edges_from_the_vacuum_eV": {"r²SCAN+rVV10": {"highest_filled": -7.79, "lowest_empty": -1.35}, "HSE06-D3(BJ)": {"highest_filled": -8.72, "lowest_empty": -1.28}}, "dipole_e_Å": 0.19}, {"state": "the leaving gas", "is": "a molecule of SiNH₂F₃", "lengths_Å": {"Si81–N116": 1.67}, "stiff_vibrations_per_cm": [1572, 3578, 3669], "bonded_neighbours_Å": {"Si81": "F111 1.57, F114 1.57, F112 1.58, N116 1.67", "N116": "H119 1.01, H118 1.01, Si81 1.67"}, "bader_charges_e": {"Si81": 3.25, "N116": -1.69}, "homo_lumo_gap_eV": {"r²SCAN+rVV10": 6.92, "HSE06-D3(BJ)": 7.47}}]}, "structures": {"about": "Positions in Å of the reacting groups and the atoms that hold them, with the vacuum along +z. The minima and saddles are r²SCAN+rVV10's. The slab is periodic in its plane, so two bonded atoms may be printed a cell apart.", "the path's start": "Si61 7.35 14.12 11.88; Si81 6.16 13.27 14.58; O85 6.26 13.42 12.83; F111 7.75 13.17 14.71; F112 5.92 12.91 16.16; F114 5.41 14.69 14.69; N116 5.08 11.75 14.26; H117 5.11 11.40 13.29; H118 5.32 11.00 14.91; H119 4.11 12.00 14.43", "the saddle": "Si61 7.20 14.09 11.92; Si81 5.72 12.59 15.41; O85 6.06 13.43 12.79; F111 7.27 12.65 15.31; F112 5.37 11.88 16.77; F114 5.00 13.98 15.41; N116 5.05 11.54 14.15; H117 5.55 11.93 13.30; H118 5.17 10.53 14.24; H119 4.06 11.74 13.94", "the path's end": "Si61 7.37 14.15 11.86; Si81 4.02 11.94 15.79; O85 6.15 13.53 12.74; F111 4.88 12.11 17.09; F112 2.90 10.87 16.16; F114 3.25 13.28 15.51; N116 5.03 11.54 14.50; H117 6.21 12.95 13.53; H118 5.63 10.73 14.63; H119 4.58 11.44 13.59"}, "notes_on_the_results": {"doubts": ["The path's start lies 0.63 eV above the adsorbed complex. No path up to it was converged, so a higher saddle may lie there.", "Another proposed path, which might be lower, came to nothing in DFT. It reacted in another way first."]}, "run_times": ["search for the lowest product with the learned potential PET-MAD and D3(BJ), 3 runs (113 to 119 atoms): 334 to 752 s each on 16 vCPUs (AMD EPYC, Intel Xeon).", "relaxations with the learned potential PET-MAD and D3(BJ) (115 atoms): 637 s on 8 vCPUs (AMD EPYC).", "search for the step's paths with the learned potential PET-MAD and D3(BJ) (119 atoms): 5,944 s on 16 vCPUs (AMD EPYC).", "starts for a second search with the learned potential PET-MAD and D3(BJ) (119 atoms): 584 s on 8 vCPUs (AMD EPYC).", "searches for saddles and their ends with a learned potential, and not DFT (119 atoms): 144 s on one shared H100.", "single points on a second search's paths with the learned potential PET-MAD and D3(BJ) (119 atoms): 248 s on 4 vCPUs (AMD EPYC).", "first guesses at the step's saddles with the learned potential PET-MAD and D3(BJ) (119 atoms): 456 s on 16 vCPUs (AMD EPYC).", "relaxations with a learned potential, and not DFT (112 atoms): 24 s on one shared H100.", "checks of the proposed structures with the learned potential PET-MAD and D3(BJ) (119 atoms): 59 s on 8 vCPUs (AMD EPYC).", "single points of a molecule or a capped cluster in HSE06-D3(BJ), ωB97M-V, r²SCAN+rVV10, in a triple-zeta basis, in PySCF, 7 runs (4 to 13 atoms): 16 to 100 s each on 8 vCPUs (AMD EPYC, Intel Xeon).", "CCSD(T) of a molecule or a capped cluster in a triple-zeta basis, with MP2 in a quadruple-zeta one, in PySCF, 4 runs (4 to 9 atoms): 10 to 97 s each on 8 vCPUs (AMD EPYC, Intel Xeon).", "CCSD(T) of a molecule or a capped cluster in a triple-zeta basis, with MP2 in a quadruple-zeta one, in PySCF, 3 runs (13 atoms): 183 to 217 s each on 16 vCPUs (AMD EPYC)."]}